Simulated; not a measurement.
{"formula": "CaLa3Ir", "space_group": "C2", "property": "orbital make-up of the electronic states", "method": {"name": "r²SCAN, with Löwdin's projections of the states", "program": "our DFT code", "known_error": "In our tests on 61 crystals, our DFT code and VASP agreed within 0.05 eV on a centre and 1 point on a share nine times in ten, but another choice of orbitals often changes a share by 10 to 60% of itself, and typically moves a centre by 0.1 eV, or by 0.3 for an early metal's d and 0.7 for a metal's p."}, "notes": ["Our DFT code projects the states on free atoms' orbitals, made orthogonal by Löwdin's method, and our own script averages over energy, so counts and shares are approximate.", "A shell's centre is the mean energy of the middle 80% of its filled states, over all its element's atoms, and its marks are the means around their 10% and 90% points. Its count includes its share of the bonds, so a formally empty shell has one too.", "Energies are from the Fermi level, and states are counted down to −12 eV, or −17 for La 5d. A shell may have gaps between its marks, so its centre is a mean and needn't be a level. Weight in a distant band can pull a mark far out, and the centre too.", "Densities of states are of both spins, and are converged to about 5%, except beside narrow peaks and in dips. Those at the Fermi level are averaged over about 0.1 eV, so beside a steep edge they take in its tail.", "The rest of the states lies in shells that aren't named, such as most elements' outer s, or in no orbital, as between the atoms. Most metals' empty p shells aren't projected on, so their neighbours' counts and shares take in part of that weight.", "The empty d shell of Ca is projected on for the shares, and not for the counts.", "The d shells of Ca and La are wide enough to take in part of the neighbours' states, so their weight in the filled states and at the Fermi level can be too high.", "The f shell of La is empty in the free atom, so its count is mixed in from other states, and its weight in the filled states and at the Fermi level depends much on the projection.", "These states are calculated without spin–orbit coupling, which would split Ir 5d."], "caution": "The crystal's structure or ground state is in some doubt; see the notes after the results.", "structure": {"cell": {"a": 8.635, "b": 12.761, "c": 7.663, "beta": 124.17}, "sites": [["Ca", "4c", 0.2282, 0, 0.3041], ["La", "4c", 0.0662, 0.2527, 0.7985], ["La", "4c", 0.0665, 0.7036, 0.2937], ["La", "4c", 0.2285, 0.9553, 0.8045], ["Ir", "2a", 0, 0.8422, 0], ["Ir", "2b", 0, 0.1059, 0.5]], "relaxed_in": "r²SCAN", "starting_structure": "a calculated one from the Alexandria database"}, "values": {"filled_shells": {"La 5d": {"electrons_per_atom": 2.3, "centre_eV": -1.45, "lower_mark_eV": -3.3, "upper_mark_eV": -0.2}, "La 4f": {"electrons_per_atom": 0.1, "centre_eV": -1.87, "lower_mark_eV": -3.3, "upper_mark_eV": -0.2}, "Ir 5d": {"electrons_per_atom": 8.0, "centre_eV": -2.95, "lower_mark_eV": -3.3, "upper_mark_eV": -2.3}}, "states_at_the_fermi_level_per_eV_per_atom": 0.96, "mean_states_per_eV_per_atom_in_ranges_from_the_fermi_level": {"−1.5 to 0 eV": 0.91, "−0.3 to 0 eV": 0.96, "0 to 0.3 eV": 1.02, "0 to 1.5 eV": 1.4}, "shares_at_the_fermi_level_percent": {"La 5d": 67, "Ca 3d": 9, "La 4f": 6, "Ir 5d": 3, "the rest": 15}, "states_at_the_fermi_level_per_eV_per_atom_of_its_element": {"Ca 3d": 0.43, "La 5d": 1.07, "La 4f": 0.09, "Ir 5d": 0.16}}, "ground_state": {"method": "r²SCAN", "program": "our DFT code", "energy_above_hull_meV_per_atom": 29, "magnetic_order": "ferromagnetic"}, "notes_on_the_results": {"notes": ["Within 1.5 eV of the Fermi level the density of states, per eV and atom and averaged over about 0.1 eV, is highest (1.78) at the upper end of that range. Within 1.5 eV of the Fermi level it is lowest (0.33) at the lower end of that range.", "The remaining notes are on the crystal's structure and ground state.", "DFT often gives a metal weak moments that the real one lacks, so this one's may not be real."]}, "run_times": {"this_property": ["Our DFT code, r²SCAN single point with density of states, 2 runs (10 atoms, 6×6×6 k-mesh, 11×11×11 k-mesh for the density of states, spin-polarised): 4.4 to 16 min each on 16 vCPUs.", "Of these, the runs added for the analysis of the shells (methods run: r²SCAN) used 70 vCPU-minutes.", "Of these, the runs added for the analysis of the Fermi level (methods run: r²SCAN) used 4.2 vCPU-hours.", "A calculation may also rest on runs that weren't added for it."]}}